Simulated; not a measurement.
{"formula": "In2VF4", "space_group": "I4/mmm", "property": "relaxed structure and formation energy", "method": {"name": "r²SCAN+U (U = 1 eV on V)", "program": "dft", "known_error": "On oxides and halides with a U in our tests, it missed measured formation enthalpies by 0.03 eV per atom and volumes by 1% on average. Its competing phases and elements may have used any of our builds. Put on one zero, their energies agreed within 0.13 meV per atom in nine of ten, but about one magnetic run in fifty ended in another state."}, "notes": ["A learned potential took the relaxation's first steps, and DFT finished it. No distortion of lower symmetry was looked for, except any that an order of spins or orbitals brings, so the crystal may be unstable against one.", "The hull is built from a list of measured and predicted phases of these elements, in the same method. Most of those were relaxed by a learned potential and then loosely by DFT, which in a few left the potential's cell as it was.", "The energies of the metals with a U, and of O₂, F₂ and Cl₂, each have a shift that is fitted to measured formation enthalpies.", "In our tests on fluorides of Cr and Co, the method favoured the metal's higher valence by about 0.2 eV per metal atom, which bears on the energy above the hull.", "A label such as F1 counts that element's sites, in the structure's order.", "The formation energy is relative to tetragonal In, V's fitted energy and F₂'s fitted energy.", "Our list of phases has no other structure of this formula, so none was compared.", "Its gap is called direct or indirect in the zone of the magnetic cell, which is twice as large as the crystal's primitive cell and folds its bands.", "In our tests on five chlorides and bromides, the gap in r²SCAN with a U was up to 1.5 eV too narrow. We have tested no fluoride, whose gap may be several eV too narrow.", "r²SCAN+U can choose the wrong magnetic order, or give one to a crystal that really has none."], "values": {"formation_energy_eV_per_atom": -2.245, "energy_above_hull_meV_per_atom": 121, "band_gap_eV": 0.68, "gap_is_direct": false, "least_direct_gap_eV": 0.71, "density_g_per_cm3": 5.01, "volume_Å3_per_atom": 16.89, "magnetic_order": "antiferromagnetic", "kind_of_order_is_decided_in_this_method": true, "net_moment_μB_per_formula_unit": 0.0, "dimensions_of_bonding": 3, "is_polar": false, "nearest_neighbours_Å": {"V–F": 2.07, "In–F": 2.72}, "neighbours": {"In": "9 F (1 at 2.72, 4 at 2.93 and 4 at 2.95 Å)", "V": "6 F (4 at 2.07 and 2 at 2.08 Å) [VF₆ octahedron]", "F1": "2 V at 2.07 Å (180° apart) and 4 In at 2.95 Å", "F2": "1 V at 2.08 Å and 5 In (1 at 2.72 and 4 at 2.93 Å)"}, "shortest_distances_of_other_pairs_Å": {"In–V": 3.6, "In–In": 3.98}, "lowest_mixture_of_other_formulas": [{"formula": "InVF4", "space_group": "C2/c", "share_of_atoms": 0.857, "formation_energy_eV_per_atom": -2.761, "structure_is_from": "Alexandria"}, {"formula": "In", "share_of_atoms": 0.143}], "energy_above_that_mixture_meV_per_atom": 121}, "structure": {"cell": {"a": 4.139, "c": 13.798}, "sites": [["In", "4e", 0, 0, 0.3476], ["V", "2a", 0, 0, 0], ["F", "4c", 0, 0.5, 0], ["F", "4e", 0, 0, 0.1506]], "relaxed_in": "r²SCAN+U (U = 1 eV on V)", "before_relaxation": {"source": "a calculated one from the Alexandria database", "space_group": "I4/mmm", "cell": {"a": 4.235, "c": 13.858}, "sites": [["In", "4e", 0, 0, 0.3474], ["V", "2a", 0, 0, 0], ["F", "4c", 0, 0.5, 0], ["F", "4e", 0, 0, 0.1536]]}}, "notes_on_the_results": {"notes": ["Through its 9 F, In shares faces with 5 In and 4 V, edges with 4 In, and corners with 8 In and 1 V. Through its 6 F, V shares faces with 8 In, and corners with 2 In and 4 V (V–F–V 180°).", "Occupations of the d shells' natural orbitals, out of 1 for each spin, with U = 1 eV on V: V, majority 0.99 × 3, 0.12, 0.11 and minority 0.10, 0.09, 0.04 × 3."]}, "run_times": {"relaxation_and_ground_state": ["The learned potential PET-OMat, first guess at the structure, which DFT may not use (7 atoms): 9 s on 4 vCPUs (Intel Xeon).", "r²SCAN+U single point, 8 runs (spin-polarised): from 6 s (7 atoms, 72 k-points) to 25 s (7 atoms, 200 k-points, light settings) on 4 vCPUs, summing to 98 s.", "r²SCAN+U single point (14 atoms, 144 k-points, spin-polarised, light settings): 7 s on 16 vCPUs (AMD EPYC).", "r²SCAN+U relaxation (7 atoms, 147 k-points, spin-polarised, 7 steps): 26 s on 4 vCPUs (Intel Xeon).", "r²SCAN+U relaxation, 2 runs (spin-polarised): 9 s (7 atoms, 400 k-points, 2 steps) and 15 s (14 atoms, 200 k-points, 4 steps) on 16 vCPUs (AMD EPYC).", "r²SCAN+U single point (7 atoms, 147 k-points, light settings): 5 s on 4 vCPUs (AMD EPYC).", "r²SCAN+U single point with band energies, 3 runs (14 atoms, 200 k-points, spin-polarised): from 14 s (bands at 30 k-points) to 22 s (bands at 116 k-points) on 16 vCPUs (AMD EPYC), summing to 55 s.", "Together these used 32 vCPU-minutes."]}}